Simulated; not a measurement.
{"material": "AlN with Zn on 25% of the cation sites and Si on 25% of the cation sites, stress-free", "series": ["AlN with 12 X on cation sites and 12 Si on cation sites, in a cell of 48 formula units, stress-free: the element X changes", "AlN with 12 Zn on cation sites and 12 X on cation sites, in a cell of 48 formula units, stress-free: the element X changes", "AlN with n Zn on cation sites and n Si on cation sites, in a cell of 48 formula units, stress-free: the number n changes"], "method": "Plane-wave PAW DFT in our DFT code, with static nuclei, in a neutral periodic cell of 48 formula units, Al24Zn12Si12N48. Structures were searched with the learned potential PET-MAD, which also proposed the steps, and relaxed on r²SCAN+rVV10's forces at the k-point (¼, ¼, ¼). Values in r²SCAN, PBEsol and LDA are each relaxed again in that functional, on its own lattice, and HSE06's are single points on the r²SCAN+rVV10 structures. Energies, gaps and charges are taken on four k-points that include Γ, after a search for lower electronic states, which also tries spin in the main method, and in the others if the gap is narrow. A gap is between the last filled and the first empty level there, a defect's included. The smooth cutoff is centred at 570 eV, or 510 eV in HSE06. The cell's size and c/a are free, and it keeps its hexagonal shape. The cations are in one fixed quasi-random arrangement. Coordinations are Hoppe's effective ones, with their weighted bond lengths. The dopants' and vacancies' sites aren't searched again in the reversed state, so it can differ in energy. Uniform reversal is a climbing elastic band on which the columns of atoms along c are held in step. The atoms are otherwise free. A barrier is its top over the starting state. That top wasn't tested for a second unstable direction, so a lower way may lie beside it. The polarisation is half the charge that a reversal moves along c, by Berry phases. Those phases, and the images' and the reversed state's energies, are at (¼, ¼, ¼). The steepest slope is the field along c at which the band's own path would run downhill throughout. Nothing is relaxed in a field, so it only estimates the intrinsic coercive field. Real films switch by nuclei and moving walls, at lower fields. The free path holds no atoms, and its barrier depends on the cell's size. It was searched with PET-MAD, on which its way between the saddles rests. The other methods have only the saddle that is highest in the main one.", "known_errors": ["The checks against measurements give mean differences, for r²SCAN+rVV10 unless another method is named. Our marks were set beforehand. A value's is in brackets, and changes between compositions or stresses have to be within 50% of their size, with 80% going the right way.", "The polarisation, against the remanent one of AlScN, AlBN, AlYN, AlGdN, GaScN and ZnMgO films: 7% off on 15 values (mark 10%); the changes are 37% off; 6 of 6 go the right way. This met our marks.", "The steepest slope of a uniform reversal's energy against its polarisation, in stress-free cells, against alloy films' coercive fields: 4.0 times as large on 9 values (mark 50%). This missed our marks. In clamped AlScN it's 6 times. Films switch by nuclei and moving walls.", "That slope's relative changes, against those of coercive fields: the changes are 39% off; 12 of 14 go the right way. This met our marks.", "Barriers have no measured values. Other dopants weren't checked, nor the effects of vacancies.", "VASP's r²SCAN+rVV10 differs by 1% on 6 barriers (of 228 meV per formula unit on average).", "In undoped crystals, on 24 barriers (of 409 meV per formula unit on average), the differences from the RPA are 3% for r²SCAN+rVV10, 4% for r²SCAN, 8% for PBEsol, 4% for LDA and 2% for HSE06.", "The free path is searched twice, the second time harder, and the lower sound one is kept. ", "Our DFT code warns that the Berry phases' mesh is coarse, but 2×2×4 k-points changed 7 polarisations by 0.2% at most.", "Another quasi-random arrangement of the dopants changed 12 uniform barriers by 4% on average, and 19 meV per formula unit at most."], "starting_state": {"r²SCAN+rVV10": {"a_A": 3.095, "c_A": 5.005, "c_over_a": 1.617, "mean_u": 0.378, "least_and_most_buckling_of_a_column_A": [0.5, 0.77], "volume_per_cation_site_A3": 20.76, "by_element": {"Al": {"coordination": 3.9, "bond_A": 1.881, "bader_charge_e": 2.5}, "Zn": {"coordination": 3.9, "bond_A": 2.007, "bader_charge_e": 1.12}, "Si": {"coordination": 3.8, "bond_A": 1.758, "bader_charge_e": 3.15}, "N": {"coordination": 3.6, "bond_A": 1.855, "bader_charge_e": -2.32}}}, "gap_eV": {"r²SCAN+rVV10": 2.74, "HSE06": 3.64}}, "uniform_reversal": {"by the layered hexagonal structure": {"motion": "Each buckled layer flattens, and buckles the other way.", "barrier_meV_per_formula_unit": {"r²SCAN+rVV10": 392.5, "r²SCAN": 402.2, "PBEsol": 349.6, "LDA": 354.7, "HSE06": 388.2}, "polarisation_uC_per_cm2": {"r²SCAN+rVV10": 139.6, "r²SCAN": 139.1, "PBEsol": 139.1, "LDA": 141.6}, "steepest_slope_as_a_field_there_and_back_MV_per_cm": {"r²SCAN+rVV10": [46.0, 44.2], "r²SCAN": [47.4, 45.5], "PBEsol": [41.2, 39.4], "LDA": [42.1, 40.3]}, "reversed_state's_energy_meV_per_formula_unit": {"r²SCAN+rVV10": 10.5, "r²SCAN": 10.5, "PBEsol": 9.6, "LDA": 9.7}, "r²SCAN+rVV10": {"anions'_mean_travel_against_the_cations_A": 1.221, "effective_charge_of_an_anion_over_that_travel_e": -2.96, "images": {"charge_switched_uC_per_cm2": [0.0, 6.4, 16.0, 30.7, 54.2, 90.2, 138.5, 187.2, 223.2, 247.2, 262.6, 272.7, 279.1], "energy_meV_per_formula_unit": [0.0, 20.1, 76.2, 160.6, 264.0, 355.6, 392.9, 357.7, 271.9, 171.2, 86.8, 30.4, 10.5], "largest_force_left_eV_per_A": 0.05}}, "top": {"r²SCAN+rVV10": {"a_A": 3.267, "c_A": 4.268, "c_over_a": 1.306, "mean_u": 0.4993, "least_and_most_buckling_of_a_column_A": [-0.01, 0.01], "volume_per_cation_site_A3": 19.73, "by_element": {"Al": {"coordination": 4.3, "bond_A": 1.929, "bader_charge_e": 2.52}, "Zn": {"coordination": 4.4, "bond_A": 2.052, "bader_charge_e": 1.16}, "Si": {"coordination": 3.9, "bond_A": 1.799, "bader_charge_e": 3.14}, "N": {"coordination": 3.9, "bond_A": 1.901, "bader_charge_e": -2.34}}}, "gap_eV": {"r²SCAN+rVV10": 2.13, "HSE06": 2.94}}}}, "lowest_free_path_found": {"search": "PET-MAD relaxed 10 paths, towards 1 reversed state. The one that was kept, by its r²SCAN+rVV10 top, began as the route by the layered hexagonal structure, taken by single columns. It has 17 high summits in PET-MAD, of which r²SCAN+rVV10 refined 1.", "barrier_meV_per_formula_unit": {"r²SCAN+rVV10": 101.0, "r²SCAN": 96.8, "PBEsol": 98.1, "LDA": 102.4, "HSE06": 96.7}, "r²SCAN+rVV10": {"barrier_eV_per_cell": 4.85, "barrier_over_the_lowest_uniform_one": 0.26, "columns_at_the_top": {"under a fifth of the way": 9, "on their way": 1, "over four fifths of the way": 14}}, "top": {"r²SCAN+rVV10": {"a_A": 3.101, "c_A": 5.09, "c_over_a": 1.642, "mean_u": 0.5244, "least_and_most_buckling_of_a_column_A": [-0.73, 0.82], "volume_per_cation_site_A3": 21.19, "by_element": {"Al": {"coordination": 3.9, "bond_A": 1.879, "bader_charge_e": 2.5}, "Zn": {"coordination": 3.7, "bond_A": 1.999, "bader_charge_e": 1.12}, "Si": {"coordination": 3.8, "bond_A": 1.756, "bader_charge_e": 3.14}, "N": {"coordination": 3.6, "bond_A": 1.852, "bader_charge_e": -2.32}}}, "gap_eV": {"r²SCAN+rVV10": 2.21, "HSE06": 3.1}}}, "changes": {"from": "AlN, stress-free", "the barrier to uniform reversal by the layered hexagonal structure, in meV per formula unit": {"r²SCAN+rVV10": 166.3, "r²SCAN": 167.4, "PBEsol": 155.1, "LDA": 160.6, "HSE06": 164.6, "methods_agree_on_the_sign": "yes"}, "the barrier on the lowest free path found, in meV per formula unit": {"r²SCAN+rVV10": 6.0, "r²SCAN": 5.4, "PBEsol": 5.6, "LDA": 6.4, "HSE06": 4.7, "methods_agree_on_the_sign": "yes"}, "the polarisation that reverses by the layered hexagonal structure, in μC/cm²": {"r²SCAN+rVV10": 4.6, "r²SCAN": 4.4, "PBEsol": 5.3, "LDA": 5.6, "methods_agree_on_the_sign": "yes"}}, "r²SCAN+rVV10_structure_at_the_top_by_the_layered_hexagonal_structure": {"cell_A": [[9.802, 0.0, 0.0], [0.0, 11.319, 0.0], [0.0, 0.0, 8.536]], "fractional_positions": {"Al": "0.0007 0.9971 0.9813; 0.1674 0.2511 0.9750; 0.9973 0.9960 0.4548; 0.1676 0.2496 0.4594; 0.0000 0.1650 0.7185; 0.1636 0.4148 0.7160; 0.0002 0.6668 0.2220; 0.0046 0.5016 0.4647; 0.9935 0.6653 0.7163; 0.3396 0.1674 0.2222; 0.5030 0.4147 0.2203; 0.4973 0.2511 0.4922; 0.5002 0.9175 0.2155; 0.5050 0.9185 0.7267; 0.8373 0.2517 0.9667; 0.6686 0.9987 0.4676; 0.8365 0.2480 0.4726; 0.6730 0.1643 0.7181; 0.8359 0.4163 0.7099; 0.6672 0.4968 0.9580; 0.8254 0.9197 0.2041; 0.6613 0.5008 0.4834; 0.8301 0.7561 0.4674; 0.6731 0.6701 0.7257", "Zn": "0.9996 0.1660 0.2182; 0.1722 0.4190 0.2136; 0.1742 0.9120 0.2192; 0.1650 0.9254 0.7200; 0.3308 0.0004 0.9682; 0.3306 0.9994 0.4714; 0.3269 0.1630 0.7160; 0.5009 0.4183 0.7247; 0.3339 0.4961 0.9620; 0.3366 0.6580 0.7258; 0.6620 0.0063 0.9716; 0.8343 0.7482 0.9721", "Si": "0.0018 0.4995 0.9695; 0.1675 0.7483 0.9494; 0.1657 0.7514 0.4919; 0.5013 0.2523 0.9539; 0.4972 0.7480 0.9574; 0.3338 0.6653 0.2223; 0.3343 0.4959 0.4722; 0.4999 0.7503 0.4845; 0.6621 0.1741 0.2258; 0.8279 0.4213 0.2280; 0.6617 0.6638 0.2188; 0.8333 0.9205 0.7293", "N": "0.9892 0.9920 0.2178; 0.1725 0.2494 0.2151; 0.9989 0.1656 0.4782; 0.1707 0.4249 0.4721; 0.9801 0.0001 0.7167; 0.1570 0.2545 0.7185; 0.9987 0.1651 0.9578; 0.1511 0.4227 0.9559; 0.9794 0.5012 0.2156; 0.1743 0.7270 0.2231; 0.0061 0.6702 0.4679; 0.1539 0.8985 0.4706; 0.9938 0.5019 0.7189; 0.1604 0.7364 0.7183; 0.0154 0.6563 0.9700; 0.1504 0.8945 0.9684; 0.3453 0.0028 0.2144; 0.5130 0.2502 0.2194; 0.3361 0.1781 0.4555; 0.4971 0.4204 0.4562; 0.3461 0.9932 0.7246; 0.5134 0.2467 0.7280; 0.3459 0.1883 0.9829; 0.5098 0.4082 0.9868; 0.3463 0.5134 0.2463; 0.5012 0.7362 0.2247; 0.3356 0.6764 0.4576; 0.5141 0.8979 0.4632; 0.3288 0.4939 0.6869; 0.5095 0.7498 0.7191; 0.3348 0.6799 0.9889; 0.5099 0.8939 0.9772; 0.6660 0.0155 0.2314; 0.8131 0.2661 0.2192; 0.6674 0.1698 0.4650; 0.8326 0.4204 0.4603; 0.6755 0.9970 0.7065; 0.8316 0.2546 0.7192; 0.6619 0.1815 0.9782; 0.8423 0.4252 0.9771; 0.6757 0.5074 0.2212; 0.8170 0.7435 0.2303; 0.6536 0.6675 0.4640; 0.8308 0.9160 0.4723; 0.6799 0.5079 0.7198; 0.8323 0.7585 0.7077; 0.6455 0.6616 0.9789; 0.8342 0.9180 0.9602"}}, "run_times": ["one route's r²SCAN+rVV10 relaxations and elastic bands in our DFT code, with starts and steps from PET-MAD (96 atoms): 821 s on 8 vCPUs (AMD EPYC).", "a search for paths with PET-MAD, and its r²SCAN+rVV10 saddles in our DFT code, 2 runs (96 atoms): 2,959 to 5,531 s each on 16 vCPUs (AMD EPYC).", "r²SCAN+rVV10 single points in our DFT code, with a search for lower electronic states and Bader charges (96 atoms): 258 s on 16 vCPUs (AMD EPYC).", "the phases, bands and saddle relaxed again in r²SCAN, in our DFT code, with steps from PET-MAD (96 atoms): 469 s on 8 vCPUs (AMD EPYC).", "r²SCAN single points in our DFT code, with a search for lower electronic states (96 atoms): 63 s on 16 vCPUs (AMD EPYC).", "the phases, bands and saddle relaxed again in PBEsol, in our DFT code, with steps from PET-MAD (96 atoms): 608 s on 8 vCPUs (AMD EPYC).", "PBEsol single points in our DFT code, with a search for lower electronic states (96 atoms): 49 s on 16 vCPUs (AMD EPYC).", "the phases, bands and saddle relaxed again in LDA, in our DFT code, with steps from PET-MAD (96 atoms): 457 s on 8 vCPUs (AMD EPYC).", "LDA single points in our DFT code, with a search for lower electronic states (96 atoms): 43 s on 16 vCPUs (AMD EPYC).", "HSE06 single points in our DFT code, with a search for lower electronic states (96 atoms): 46 s on one H200.", "r²SCAN+rVV10 single points in our DFT code, with a search for lower electronic states and Berry phases (96 atoms): 124 s on 16 vCPUs (AMD EPYC).", "r²SCAN single points in our DFT code, with a search for lower electronic states and Berry phases (96 atoms): 86 s on 16 vCPUs (AMD EPYC).", "PBEsol single points in our DFT code, with a search for lower electronic states and Berry phases (96 atoms): 68 s on 16 vCPUs (AMD EPYC).", "LDA single points in our DFT code, with a search for lower electronic states and Berry phases (96 atoms): 71 s on 16 vCPUs (AMD EPYC)."]}